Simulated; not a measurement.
{"formula": "Be(NH3)2Cl2", "space_group": "P2_1/c", "property": "effective masses", "method": {"name": "r²SCAN+rVV10 without spin–orbit coupling or phonons, as the bare bands' conductivity masses, averaged over each edge's carriers at 300 K", "program": "The DFT code and BoltzTraP2 26.3.1"}, "notes": ["A carrier's mass is the harmonic mean over directions.", "The distance to the next band is the least at one k-point, among the states within 0.1 eV of the edge.", "The remaining notes are on the crystal's structure and ground state.", "In a crystal of molecules, the gap in r²SCAN+rVV10 was typically 35 to 45% narrower than by G₀W₀ in our tests."], "caution": "Some of these results are doubtful; see the notes after them.", "structure": {"cell": {"a": 6.541, "b": 11.492, "c": 8.365, "beta": 129.09}, "sites": [["Be", "4e", 0.2335, 0.1326, 0.4575], ["N", "4e", 0.0408, 0.0404, 0.2514], ["N", "4e", 0.4606, 0.2032, 0.453], ["H", "4e", 0.06, 0.5851, 0.3842], ["H", "4e", 0.0976, 0.5001, 0.2474], ["H", "4e", 0.1427, 0.5228, 0.7426], ["H", "4e", 0.3829, 0.7326, 0.9041], ["H", "4e", 0.3844, 0.2266, 0.8571], ["H", "4e", 0.4619, 0.651, 0.0959], ["Cl", "4e", 0.0071, 0.7494, 0.5555], ["Cl", "4e", 0.4347, 0.0379, 0.7249]], "relaxed_in": "r²SCAN+rVV10", "starting_structure": "a calculated one from the Open Quantum Materials Database"}, "values": {"electron_mass_mₑ": 0.47, "electron_masses_by_direction_mₑ": {"at 12° from the normal to the bc plane": 0.47, "across that direction": 0.46}, "electron_density_of_states_mass_mₑ": 0.46, "effective_density_of_conduction_states_at_300_K_per_cm3": 7.8e+18, "conduction_bottom_at": "Γ", "distance_to_the_next_conduction_band_eV": 1.08, "hole_mass_mₑ": 7.0, "hole_masses_by_direction_mₑ": {"at 16° from the normal to the ab plane": 5.1, "at 16° from a": 6.3, "along b": 14}, "hole_density_of_states_mass_mₑ": 8.9, "effective_density_of_valence_states_at_300_K_per_cm3": 6.7e+20, "valence_top_at": "Γ", "distance_to_the_next_valence_band_eV": 0.0}, "ground_state": {"method": "r²SCAN+rVV10", "program": "dft", "energy_above_hull_meV_per_atom": 0, "magnetic_order": "none"}, "notes_on_the_results": {"notes": ["Two bands meet at the valence top, to within 5 meV."], "on_the_method": {"known_error": "We have no test on crystals of molecules or on bands as narrow as its holes', whose masses depend strongly on the functional, and whose real carriers often hop as small polarons."}}, "run_times": {"this_property": ["r²SCAN+rVV10 single point with band energies, 7 runs (44 atoms, 18 k-points): from 6 s (bands at 5 k-points) to 69 s (bands at 320 k-points) on 16 vCPUs (Intel Xeon), summing to 3.0 min.", "BoltzTraP2, band interpolation and Boltzmann transport (44 atoms, 13 bands, 519 irreducible k-points): 22 s on 4 vCPUs (Intel Xeon).", "Together these used 49 vCPU-minutes."]}}